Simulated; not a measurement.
{"formula": "Sc4Nb2Ga3N3", "space_group": "C2/c", "property": "relaxed structure and formation energy", "method": {"name": "r²SCAN", "program": "dft", "known_error": "On compounds other than oxides and halides in our tests, it missed measured formation enthalpies by 0.06 eV per atom and volumes by 1.6% on average. Its competing phases and elements may have used any of our builds. Put on one zero, their energies agreed within 0.13 meV per atom in nine of ten, but about one magnetic run in fifty ended in another state."}, "notes": ["A learned potential took the relaxation's first steps, and DFT finished it. No distortion of lower symmetry was looked for, except any that an order of spins or orbitals brings, so the crystal may be unstable against one.", "The hull is built from a list of measured and predicted phases of these elements, in the same method. Most of those were relaxed by a learned potential and then loosely by DFT, which in a few left the potential's cell as it was.", "In our tests the cohesive energies of 22 transition metals missed by 0.4 eV per atom on average, and a compound carries its elements' errors in proportion.", "The states at the Fermi level are averaged over about 0.1 eV.", "A label such as Sc1 counts that element's sites, in the structure's order.", "Our list of phases has no other structure of this formula, so none was compared."], "values": {"formation_energy_eV_per_atom": -1.237, "energy_above_hull_meV_per_atom": 123, "cohesive_energy_eV_per_atom": 5.56, "band_gap_eV": 0.0, "states_at_fermi_level_per_eV_per_atom": 0.23, "unenhanced_sommerfeld_coefficient_mJ_per_K2_per_mol_of_atoms": 0.54, "density_g_per_cm3": 5.66, "volume_Å3_per_atom": 15.09, "magnetic_order": "none", "dimensions_of_bonding": 3, "is_polar": false, "nearest_neighbours_Å": {"Nb–N": 2.13, "Sc–N": 2.18, "Ga–Ga": 2.75}, "neighbours": {"Sc1 and Sc2": "3 N at 2.18 to 2.25 Å, 3 Ga at 2.91 to 2.93 Å, 4 Nb at 2.97 to 3.24 Å and 5 Sc at 3.09 to 3.25 Å", "Nb": "3 N (1 at 2.13, 1 at 2.16 and 1 at 2.17 Å), 1 Nb at 2.80 Å, 3 Ga (2 at 2.82 and 1 at 2.83 Å) and 8 Sc at 2.97 to 3.24 Å", "Ga1 and Ga2": "2 Ga at 2.75 to 2.76 Å, 2 Nb at 2.82 to 2.83 Å and 4 Sc at 2.91 to 2.93 Å", "N1": "2 Nb at 2.13 Å and 4 Sc (2 at 2.24 and 2 at 2.25 Å) [NNb₂Sc₄ octahedron, angles 85 to 95°]", "N2": "2 Nb at 2.16 and 2.17 Å and 4 Sc (1 at 2.18, 1 at 2.19 and 2 at 2.24 Å) [NNb₂Sc₄ octahedron, angles 81 to 95°]"}, "lowest_mixture_of_other_formulas": [{"formula": "ScN", "space_group": "Fm-3m", "share_of_atoms": 0.5, "formation_energy_eV_per_atom": -2.18, "structure_is_from": "the Materials Project"}, {"formula": "Nb3Ga2", "space_group": "P4/mbm", "share_of_atoms": 0.278, "formation_energy_eV_per_atom": -0.449, "structure_is_from": "the Materials Project"}, {"formula": "Sc3Ga5", "space_group": "Pnma", "share_of_atoms": 0.222, "formation_energy_eV_per_atom": -0.655, "structure_is_from": "the Materials Project"}], "energy_above_that_mixture_meV_per_atom": 123}, "structure": {"cell": {"a": 9.592, "b": 5.572, "c": 13.912, "beta": 103.09}, "sites": [["Sc", "8f", 0.1136, 0.079, 0.0921], ["Sc", "8f", 0.2179, 0.086, 0.4079], ["Nb", "8f", 0.0575, 0.417, 0.9221], ["Ga", "4e", 0, 0.8677, 0.25], ["Ga", "8f", 0.143, 0.4378, 0.2494], ["N", "4c", 0.25, 0.25, 0], ["N", "8f", 0.0854, 0.2432, 0.4999]], "relaxed_in": "r²SCAN", "before_relaxation": {"source": "a calculated one from the Open Quantum Materials Database", "space_group": "C2/c", "cell": {"a": 9.598, "b": 5.569, "c": 14.006, "beta": 103.07}, "sites": [["Sc", "8f", 0.1135, 0.0797, 0.0915], ["Sc", "8f", 0.2181, 0.0858, 0.4084], ["Nb", "8f", 0.0573, 0.4166, 0.9211], ["Ga", "4e", 0, 0.8758, 0.25], ["Ga", "8f", 0.1462, 0.4368, 0.2496], ["N", "4c", 0.25, 0.25, 0], ["N", "8f", 0.0854, 0.2433, 0.5]]}}, "notes_on_the_results": {"notes": ["Through its 3 N, each Sc shares edges with 2 Sc and 1 Nb, and corners with 5 Sc (Sc–N–Sc 92 to 180°) and 4 Nb. Through its 3 N, Nb shares edges with 2 Sc and 1 Nb, and corners with 8 Sc and 1 Nb (Nb–N–Nb 180°). That count leaves out Ga.", "The formation energy is relative to hcp Sc (ferromagnetic in r²SCAN, unlike the real metal; the moments lower that metal by about 40 meV per Sc atom), bcc Nb, α-Ga and N₂ molecules.", "No lower state came from starting with parallel or opposed spins."]}, "run_times": {"relaxation_and_ground_state": ["The learned potential PET-MAD, first guess at the structure, which DFT may not use (24 atoms): 12 s on 4 vCPUs (Intel Xeon).", "r²SCAN single point, 12 runs: from 10 s (24 atoms, 30 k-points, spin-polarised) to 1.8 min (48 atoms, 60 k-points, spin-polarised, light settings) on 16 vCPUs, summing to 6.3 min.", "r²SCAN relaxation (24 atoms, 120 k-points, 6 steps): 43 s on 16 vCPUs (Intel Xeon).", "r²SCAN single point with band energies (24 atoms, 144 k-points, bands at 164 k-points): 63 s on 16 vCPUs (Intel Xeon).", "Together these used 2.2 vCPU-hours."]}}